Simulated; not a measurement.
{"formula": "RuAs2", "space_group": "Pnnm", "property": "an insulator's gap by GW with its levels iterated, and r²SCAN's screening held", "method": {"name": "evGW₀, starting from the crystal as relaxed in r²SCAN", "program": "VASP 6.6.1; our DFT code", "as_run": ["evGW₀, by VASP on top of our DFT code's G₀W₀, on the structure that r²SCAN relaxed in our DFT code, without spin–orbit coupling or phonons. The levels in G are iterated, while the orbitals and the screening stay r²SCAN's."], "by_quantity": ["band gap, least direct gap: evGW₀"], "in_general": "The quasiparticle levels are put back into the Green's function until they reproduce themselves, while the orbitals and the screening stay r²SCAN's. That suits s and p semiconductors, and fails where r²SCAN's bands are poor. Spin–orbit coupling and phonons are left out. On nine simple solids it missed measured gaps, with phonons' effect removed, by 0.1 eV on average and 0.4 at worst. Our DFT code calculates the first step and VASP the further cycles. Our own scripts extrapolate the first step in plane waves and k-points, add the cycles' change, and interpolate onto denser bands."}, "notes": ["evGW₀, by VASP on top of our DFT code's G₀W₀, on the structure that r²SCAN relaxed in our DFT code, without spin–orbit coupling or phonons. The levels in G are iterated, while the orbitals and the screening stay r²SCAN's."], "values": {"band_gap_by_evGW₀_in_eV": 0.88, "least_direct_gap_by_evGW₀_in_eV": 1.15}, "structure": {"cell": {"a": 5.435, "b": 6.202, "c": 3.001}, "sites": [["Ru", "2a", 0, 0, 0], ["As", "4g", 0.1708, 0.3668, 0]], "relaxed_in": "r²SCAN", "starting_structure": "a measured one from the Crystallography Open Database"}, "notes_on_the_results": {"notes": ["Band gap by evGW₀: 0.88 eV, indirect, from a point near k = (0, 0.5, 0.18) to a point near k = (0, 0, 0.23). The least direct gap is 1.15 eV, at a point near k = (0, 0.25, 0.25). Here k is in the reciprocal axes of the conventional cell.", "Between the two edge states r²SCAN gives a gap of 0.66 eV, one step of GW from it gives 0.85 and evGW₀ gives 0.88.", "One step keeps only the share Z of the correction, 0.75 at the top and 0.75 at the bottom, and iterating the levels restores part of the rest.", "Convergence: the first step is our DFT code's, extrapolated in its k-mesh and basis, with a remainder that is fitted to higher cutoffs in small cells. What the cycles add to it is VASP's, on 32 k-points with the screening cut off at 100 eV. The numerical error is about ±0.10 eV, its largest part from the first step's extrapolations."], "on_the_method": {"caveats": ["The numerical error is about ±0.10 eV, its largest part from the first step's extrapolations."], "uncertainty_of_the_calculation": {"band gap": "0.1 eV"}}}, "run_times": {"this_calculation": ["Our DFT code, G₀W₀@r²SCAN quasiparticle energies with their ground state, 5 runs (6 atoms): from 4 s (4 k-points, 276 bands, 100 eV screening cutoff) to 36 s (4 k-points, 1,884 bands, 400 eV screening cutoff) on 4 vCPUs (AMD EPYC), summing to 75 s.", "Our DFT code, G₀W₀@r²SCAN quasiparticle energies with their ground state (6 atoms, 128 k-points, 276 bands, 100 eV screening cutoff): 12 s on 16 vCPUs (AMD EPYC).", "Our DFT code, r²SCAN single point with band energies, 2 runs (6 atoms, 224 k-points): 4 s (bands at 2 k-points) and 5 s (bands at 34 k-points) on 4 vCPUs (AMD EPYC)."]}}